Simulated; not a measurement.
{"formula": "RbNdMo2O8", "space_group": "Pbcn", "property": "point defect", "of": {"defect": "Mo on Nd's site"}, "method": {"name": "HSE06 supercell at one k-point, with the atoms held where r²SCAN left them after a search in PBEsol, and corrected for its size", "program": "VASP 6.6.1, with our DFT code for the band gap and the permittivities, and pydefect 0.10.1 for the correction"}, "notes": ["The remaining notes are on the crystal's structure and ground state.", "Nd is calculated as trivalent, with its 4f electrons held in the core, so their moment and levels are left out. Its PAW file is pslibrary's, regenerated with an added f projector that was set by agreement with VASP.", "The gap in r²SCAN is usually too narrow, but the 4f levels that are left out, above all Pr's and Tb's, can really lie inside a wide gap, and make the real one narrower still."], "caution": "Some of these results are doubtful; see the notes after them.", "structure": {"cell": {"a": 5.184, "b": 19.056, "c": 8.261}, "sites": [["Rb", "4c", 0, 0.2299, 0.25], ["Nd", "4c", 0, 0.9933, 0.25], ["Mo", "8d", 0.0197, 0.3995, 0.5158], ["O", "8d", 0.1034, 0.3156, 0.9748], ["O", "8d", 0.2348, 0.4091, 0.683], ["O", "8d", 0.2205, 0.4015, 0.3431], ["O", "8d", 0.2452, 0.4629, 0.0011]], "relaxed_in": "r²SCAN", "starting_structure": "a measured one from the Crystallography Open Database"}, "values": {"stable_charges": null, "transition_levels": null}, "ground_state": {"method": "r²SCAN", "program": "our DFT code", "energy_above_hull_meV_per_atom": 0, "magnetic_order_without_4f_moments": "none"}, "notes_on_the_results": {"notes": ["Charges from +3 to −1 were calculated, in a supercell of 96 atoms whose images lie 9.8 Å apart. There, at one mean-value k-point, away from Γ, VASP relaxed 23 defect structures with PBEsol, and then, with r²SCAN, the best at each charge that the defect held. A relaxation stops, often at its first step in the second functional, once it is predicted to gain under 4 meV more in the first or 8 meV in the second, and that gain is counted. One that runs out of steps may have up to 50 meV left. The size correction (after Kumagai and Oba) uses a static permittivity taken as 6.3 to 10.4 by axis. In our DFT code's perturbation theory with r²SCAN a polar vibration is too near zero in frequency to fix the permittivity, and that vibration is taken as real and very soft.", "VASP then ran HSE06 on five of the defect's structures and on the perfect cell, with the atoms held. Those are the states that were stable in r²SCAN or might become so, with any other spin that lay lowest in PBEsol but that neither of the two could hold, and the hybrid hasn't tested any other charge. The valence-band top is the perfect cell's highest level, moved by r²SCAN's step from its k-point to the true top, and the gap of 5.1 eV is HSE06's by our DFT code. The 4f electrons of Nd are held in the core, so any band edge, level or trapping that they would bring is left out.", "Its levels in HSE06 aren't settled, since not every run finished soundly.", "Counting from the valence-band top, the study from r²SCAN's energies, in the same gap, has (+3/+2) at 1.31 eV; (+2/+1) at 2.08 eV; (+1/0) at 3.03 eV; (0/−1) at 4.86 eV.", "These further numbers aren't settled. By HSE06's own states, at +3, +2, +1 and 0, (+3/+2) lies 1.17 eV above the valence-band top, (+2/+1) lies 1.98 eV above the valence-band top and (+1/0) lies 2.13 eV below the conduction-band bottom."], "on_the_method": {"known_error": "This sort of defect wasn't checked systematically, but donors' levels deeper than 0.1 eV were 0.3 eV from measured ones on average, and anion vacancies' 0.5 eV."}}, "run_times": {"this_property": ["Our DFT code, r²SCAN single point (48 atoms, 12 k-points): 31 s on 4 vCPUs (AMD EPYC).", "Our DFT code, HSE06 single point with band energies (48 atoms, 8 k-points, bands at 1 k-point): 2.8 min on 32 vCPUs (AMD EPYC).", "Our DFT code, r²SCAN single point with band energies (48 atoms, 24 k-points, bands at 4 k-points): 17 s on 16 vCPUs (AMD EPYC).", "Our DFT code, r²SCAN DFPT Γ-point phonons, permittivity and Born charges with their ground state (48 atoms, 12 k-points): 29 min on 16 vCPUs (AMD EPYC).", "pydefect, finite-size charge corrections, 26 runs: 2 to 3 s each on 4 vCPUs, summing to 65 s.", "Its runs, timed or not, include those on the perfect crystal, and the semilocal search for the defect's structures."]}}